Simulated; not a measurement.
{"material": "amorphous Ge₁₀Si₅S₈₅", "nominal_atomic_percent": {"Ge": 10.0, "S": 85.0, "Si": 5.0}, "how_its_cells_were_made": "A learned potential (a NEP) cooled 6 melts of about 100 atoms (starting temperature 1200 K) at 0.7 K/ps, under 0.3 GPa, and another, PET-MAD, annealed them. VASP, in r²SCAN+rVV10 without spin, then relaxed each glass's atoms and volume at 0 K. The melts were cooled under a load, which was chosen to bring six trial glasses near their measured densities. So fast a quench leaves more disorder than a real glass has, and the composition may really crystallise or unmix.", "cell": "Number 1 of 6. One cell's values scatter about the glass's.", "atoms_in_the_cell": {"Ge": 10, "S": 85, "Si": 5}, "structure": {"method": "A learned potential's quench, last relaxed in r²SCAN+rVV10 by our DFT code.", "cubic_cell_side_angstrom": 14.048, "positions_angstrom": {"Ge": [[6.99, 13.29, 8.97], [9.46, 0.13, 11.05], [7.63, 0.78, 0.01], [5.1, 6.33, 5.66], [0.9, 9.91, 12.1], [13.36, 9.65, 6.14], [5.77, 12.78, 1.85], [0.11, 3.55, 10.52], [1.66, 13.33, 11.68], [2.28, 11.6, 6.57]], "S": [[12.03, 2.67, 5.96], [11.49, 5.48, 9.92], [7.83, 13.4, 12.34], [8.63, 10.67, 0.45], [12.83, 10.52, 11.9], [3.09, 13.32, 7.71], [8.67, 3.85, 13.11], [6.0, 4.15, 3.16], [3.68, 6.49, 11.78], [2.86, 6.97, 3.17], [8.86, 1.98, 5.15], [1.03, 4.26, 12.46], [9.22, 2.27, 10.41], [5.71, 1.9, 13.83], [13.22, 3.82, 2.38], [6.26, 7.76, 8.54], [3.08, 7.99, 10.45], [7.77, 13.75, 1.99], [1.73, 2.52, 9.3], [9.11, 6.33, 1.12], [4.33, 0.3, 2.65], [8.46, 9.38, 3.81], [2.28, 11.84, 4.35], [9.14, 12.9, 9.23], [13.46, 5.15, 13.39], [8.57, 4.35, 7.52], [13.32, 6.39, 5.54], [2.94, 7.0, 13.59], [13.33, 5.05, 9.07], [5.97, 7.92, 0.19], [4.12, 8.66, 0.12], [0.85, 9.74, 0.3], [5.61, 10.71, 2.69], [9.93, 5.23, 2.66], [0.7, 2.43, 2.45], [12.8, 0.75, 6.25], [3.91, 10.16, 7.15], [10.8, 2.58, 4.38], [6.89, 10.57, 4.3], [11.26, 13.42, 12.08], [1.07, 8.14, 10.73], [0.24, 14.01, 13.27], [0.53, 0.76, 5.26], [5.47, 4.13, 5.08], [9.08, 10.18, 12.54], [13.66, 9.92, 3.95], [1.68, 9.91, 4.0], [6.3, 1.38, 9.03], [11.59, 7.35, 10.75], [2.4, 4.77, 7.07], [12.34, 2.37, 11.15], [12.46, 3.74, 0.46], [0.13, 7.71, 6.86], [11.51, 5.93, 6.38], [11.2, 9.95, 6.66], [10.38, 8.62, 9.63], [3.29, 6.58, 7.0], [6.44, 12.77, 6.87], [8.6, 8.17, 12.41], [8.94, 5.72, 4.4], [6.53, 5.78, 9.56], [2.9, 0.37, 1.16], [10.1, 7.09, 5.39], [11.54, 8.67, 0.68], [0.08, 0.63, 3.23], [12.03, 11.86, 1.05], [0.3, 11.19, 7.44], [8.93, 2.36, 7.12], [3.04, 4.03, 8.99], [7.65, 5.1, 0.32], [7.17, 2.27, 10.67], [6.87, 7.42, 6.68], [4.74, 7.55, 3.78], [2.81, 4.89, 3.27], [5.55, 11.83, 9.89], [10.15, 10.58, 3.51], [6.49, 4.51, 8.05], [9.33, 2.23, 0.16], [3.45, 0.63, 11.67], [4.13, 4.07, 2.02], [2.55, 11.31, 11.53], [0.25, 13.75, 9.99], [11.42, 10.13, 8.71], [5.18, 12.41, 13.79], [6.61, 8.0, 12.18]], "Si": [[13.04, 0.42, 11.57], [12.85, 10.2, 14.03], [4.75, 11.96, 7.92], [10.51, 10.4, 1.41], [4.31, 0.31, 13.59]]}}, "density": {"method": "The volume that VASP's r²SCAN+rVV10 gave after the learned potential's quench.", "known_error": "It was about 4% under the measured density in 32 chalcogenide glasses and films.", "g_per_cm3": 2.15}, "thermal_conductivity": {"method": "Calculated by the harmonic theory of Allen and Feldman, in r²SCAN+rVV10 without spin, by our plane-wave PAW DFT code. That relaxed the cell's atoms again at its volume, to 0.003 eV/Å, and found its force constants by perturbation theory, at 300 eV and Γ. They were interpolated to 4×4×4 wavevectors, with the long-ranged forces of the Born charges. A mode's diffusivity sums its couplings to the others by the heat flux, and we gave that sum's delta function a Gaussian's standard deviation of 0.68 meV, which is four spacings of the lower half of the modes. The modes have Bose–Einstein statistics, and the structure is frozen at every temperature. Anharmonicity, the long free paths of sound waves, any electrons' heat and a film's interfaces are left out.", "known_error": "It usually reads low, and it failed its check on changes. For about 35 chalcogenide glasses and films at room temperature, it gave a median of about 0.75 of the measured value, and 0.6 to 1.15 for eight in ten. Most bulk selenides read about 0.7, as did Ge₂Sb₂Te₅, the best-measured film, while one laboratory's films and two Te-rich glasses mostly read high. It followed the changes among bulk Ge–Ga–Se glasses, but among like tellurides it did worse than assuming none. Other temperatures are unchecked, and many such glasses soften or crystallise below 600 K.", "at_300_k_w_per_m_k": 0.163, "along_x_y_and_z_at_300_k_w_per_m_k": [0.223, 0.134, 0.134], "by_temperature_w_per_m_k": {"100 K": 0.138, "150 K": 0.151, "200 K": 0.158, "250 K": 0.161, "300 K": 0.163, "400 K": 0.166, "500 K": 0.167, "600 K": 0.168}}, "dielectric_response": {"method": "Perturbation theory in r²SCAN+rVV10 by our DFT code, on one shifted k-point, with the ions' part from the harmonic modes at Γ. One soft mode can dominate that part in a cell.", "known_error": "These weren't checked against measurements, and defect levels in a quenched cell's gap can inflate them. In 99 chalcogenide cells the electronic constant was a median 6% above that of a method in VASP, and the static one 9%.", "electronic_dielectric_constant": 4.29, "static_dielectric_constant": 4.98, "mean_born_charges_e": {"Ge": 2.38, "S": -0.42, "Si": 2.45}}, "run_times": ["r²SCAN+rVV10 relaxation, perturbation theory with a field and Allen–Feldman sums in our DFT code (100 atoms): 559 s on 16 vCPUs (AMD EPYC)."]}